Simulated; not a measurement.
{"formula": "CaPd3Sb", "space_group": "Imma", "property": "relaxed structure and formation energy", "method": {"name": "r²SCAN", "program": "dft", "known_error": "On compounds other than oxides and halides in our tests, it missed measured formation enthalpies by 0.06 eV per atom and volumes by 1.6% on average. Its competing phases and elements may have used any of our builds. Put on one zero, their energies agreed within 0.13 meV per atom in nine of ten, but about one magnetic run in fifty ended in another state."}, "notes": ["A learned potential took the relaxation's first steps, and DFT finished it. No distortion of lower symmetry was looked for, except any that an order of spins or orbitals brings, so the crystal may be unstable against one.", "The values with spin–orbit coupling rest on a further run, with no atom moved. All the others leave it out.", "The hull is built from a list of measured and predicted phases of these elements, in the same method. Most of those were relaxed by a learned potential and then loosely by DFT, which in a few left the potential's cell as it was.", "In our tests the cohesive energies of 22 transition metals missed by 0.4 eV per atom on average, and a compound carries its elements' errors in proportion.", "The states at the Fermi level are averaged over about 0.1 eV.", "A label such as Pd1 counts that element's sites, in the structure's order.", "The formation energy is relative to fcc Ca, fcc Pd (ferromagnetic in r²SCAN, unlike the real metal; the moments lower that metal by about 10 meV per Pd atom) and rhombohedral Sb.", "Our list of phases has no other structure of this formula, so none was compared."], "values": {"formation_energy_eV_per_atom": -0.643, "energy_above_hull_meV_per_atom": 84, "cohesive_energy_eV_per_atom": 4.03, "band_gap_eV": 0.0, "states_at_fermi_level_per_eV_per_atom": 0.27, "unenhanced_sommerfeld_coefficient_mJ_per_K2_per_mol_of_atoms": 0.64, "density_g_per_cm3": 8.07, "volume_Å3_per_atom": 19.8, "magnetic_order": "none", "formation_energy_with_spin_orbit_eV_per_atom": -0.637, "band_gap_with_spin_orbit_eV": 0.0, "states_at_fermi_level_with_spin_orbit_per_eV_per_atom": 0.27, "dimensions_of_bonding": 3, "is_polar": false, "nearest_neighbours_Å": {"Pd–Sb": 2.6, "Ca–Pd": 2.88}, "neighbours": {"Ca": "7 Pd (1 at 2.88, 4 at 3.02 and 2 at 3.25 Å) and 4 Sb at 3.40 Å", "Pd1": "2 Sb at 2.60 Å (100° apart), 6 Pd (4 at 2.87 and 2 at 2.99 Å) and 3 Ca (1 at 2.88 and 2 at 3.25 Å)", "Pd2": "2 Sb at 2.68 Å, 5 Pd (2 at 2.76, 2 at 2.87 and 1 at 3.05 Å) and 2 Ca at 3.02 Å", "Sb": "6 Pd (2 at 2.60 and 4 at 2.68 Å) and 4 Ca at 3.40 Å"}, "shortest_distances_of_other_pairs_Å": {"Sb–Sb": 3.98, "Ca–Ca": 3.98}, "lowest_mixture_of_other_formulas": [{"formula": "Ca2Pd9Sb3", "space_group": "Cmcm", "share_of_atoms": 0.56, "formation_energy_eV_per_atom": -0.666, "structure_is_by_analogy": true}, {"formula": "CaPd2Sb", "space_group": "Pnma", "share_of_atoms": 0.32, "formation_energy_eV_per_atom": -0.836, "structure_is_from": "Alexandria"}, {"formula": "CaPd2", "space_group": "Fd-3m", "share_of_atoms": 0.12, "formation_energy_eV_per_atom": -0.716, "structure_is_from": "the Materials Project"}], "energy_above_that_mixture_meV_per_atom": 84}, "structure": {"cell": {"a": 5.518, "b": 7.957, "c": 9.02}, "sites": [["Ca", "4e", 0, 0.25, 0.4954], ["Pd", "4e", 0, 0.25, 0.8144], ["Pd", "8g", 0.25, 0.0581, 0.25], ["Sb", "4a", 0, 0, 0]], "relaxed_in": "r²SCAN", "before_relaxation": {"source": "a calculated one from the Alexandria database", "space_group": "Imma", "cell": {"a": 5.574, "b": 8.002, "c": 9.081}, "sites": [["Ca", "4e", 0, 0.25, 0.4966], ["Pd", "4e", 0, 0.25, 0.8146], ["Pd", "8g", 0.25, 0.0594, 0.25], ["Sb", "4a", 0, 0, 0]]}}, "notes_on_the_results": {"notes": ["No lower state came from starting with parallel spins.", "Its electrons could fill whole bands, but these overlap the next by at least 0.88 eV."]}, "run_times": {"relaxation_and_ground_state": ["The learned potential PET-MAD, first guess at the structure, which DFT may not use (10 atoms): 14 s on 4 vCPUs (AMD EPYC).", "r²SCAN single point, 5 runs (10 atoms): from 11 s (192 k-points, light settings) to 62 s (500 k-points) on 4 vCPUs (Intel Xeon), summing to 2.0 min.", "r²SCAN relaxation (10 atoms, 180 k-points, 6 steps): 7 s on 16 vCPUs (Intel Xeon).", "r²SCAN single point with band energies (10 atoms, 256 k-points, bands at 195 k-points): 16 s on 16 vCPUs (Intel Xeon).", "r²SCAN single point with density of states (10 atoms, 128 k-points, 1,024-point k-mesh for the density of states): 8 s on 16 vCPUs (AMD EPYC).", "r²SCAN+SOC single point with density of states (10 atoms, 128 k-points, 1,024-point k-mesh for the density of states): 51 s on 16 vCPUs (Intel Xeon).", "Together these used 31 vCPU-minutes."]}}